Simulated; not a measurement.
{"formula": "Pu4C2Cl5", "space_group": "Immm", "property": "Bader charges", "method": {"name": "r²SCAN, with Bader's analysis of the density", "program": "our DFT code", "known_error": "In our tests on over 100 crystals, our DFT code's and VASP's mean charges of an element differed by 0.01 e in the median, and by about 0.3 e at most, in perchlorates, where our DFT code's match a calculation with all the electrons."}, "notes": ["Sites are numbered by element in the order of the structure's list, and are given only where an element's atoms differ by 0.05 e or more.", "A Bader charge is not an oxidation state: in a salt it's usually smaller, and in an alloy it also counts how the atoms share the space.", "Our own script averages the atoms' charges, and gives any maximum of the density on a bond between two like atoms of a non-metal or metalloid to those atoms.", "Electrons between the atoms, as in an electride, count as an atom's unless the density has a maximum there.", "The values leave out spin–orbit coupling.", "The remaining notes are on the crystal's structure and ground state.", "A partly filled 5f shell has several states in r²SCAN, and a calculation can end in one that is up to 0.1 eV per atom above the lowest, with another gap and another ranking of the magnetic orders. In our tests, r²SCAN's volumes for metals with moments on plutonium ran from 6% too small to 10% too large.", "The ground state's moments on plutonium are the spins alone, without the orbital moments that spin–orbit coupling brings. The real moments on plutonium, and their order, may be quite different, and in many such metals they vanish.", "DFT can miss strong correlation in the 5f bands of plutonium, so the real states at the Fermi level may be quite different.", "Without a U, r²SCAN can turn an insulating oxide or halide with moments into a metal.", "r²SCAN can give a metal moments that are too large, or that the real one lacks, and can choose the wrong order."], "caution": "The crystal's structure or ground state is in some doubt; see the notes after the results.", "values": {"mean_charges_e": {"Pu": 1.61, "C": -1.3, "Cl": -0.77}, "charges_of_unlike_sites_e": {"Pu1": 1.63, "Pu2": 1.6}, "mean_basin_volumes_Å3": {"Pu": 21.4, "C": 13.2, "Cl": 27.1}}, "structure": {"cell": {"a": 3.732, "b": 7.827, "c": 16.933}, "sites": [["Pu", "4g", 0, 0.2899, 0], ["Pu", "4i", 0, 0, 0.3231], ["C", "4i", 0, 0, 0.4584], ["Cl", "2b", 0, 0.5, 0.5], ["Cl", "8l", 0, 0.2237, 0.1665]], "relaxed_in": "r²SCAN", "starting_structure": "a calculated one from the Alexandria database"}, "ground_state": {"method": "r²SCAN", "program": "our DFT code", "energy_above_hull_meV_per_atom": 0, "magnetic_order": "ferrimagnetic"}, "notes_on_the_results": {"notes": ["The remaining notes are on the crystal's structure and ground state.", "In its magnetic order, a distortion shifts atoms by up to 0.05 Å, which is averaged out in the structure that is given.", "Spin–orbit coupling takes the ground state's density of states at the Fermi level from 0.47 to 0.82 per eV per atom. So large a change may come from a sharp peak, and is then unreliable."]}, "run_times": {"this_property": ["Our DFT code, r²SCAN single point with Bader charges (11 atoms, 480 k-points, spin-polarised): 5.1 min on 16 vCPUs (Intel Xeon)."]}}